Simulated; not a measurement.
{"formula": "ZnMnCl4", "space_group": "P2/m", "property": "one free layer's structure and bands, and the energy to peel it off the crystal", "method": {"name": "r²SCAN+U+rVV10 (U = 1.7 eV on Mn), with HSE06 for the gap that is marked so", "program": "dft", "known_error": "Layers with moments or a Hubbard U are all but untested against measurement, and in our tests of r²SCAN+rVV10 on others its exfoliation energies lay within the wide scatter of measurements for three crystals and 35% under the one measurement for a fourth, the gaps of 11 monolayers were on average a fifth narrower than tunnelling spectra give on a substrate (which itself narrows them), and the ionisation energies of three dichalcogenides were within 0.15 eV of the usual values on a substrate, so that with the narrow gaps their affinities came out 0.4 to 0.6 eV too large, while wide-gap BN's ionisation energy was 1.5 eV too small. Those tests were all without HSE06."}, "notes": ["The gap is called direct or indirect in the zone of the layer's magnetic cell.", "X lies along the layer's a, and Y along its b.", "The layer's gap and levels depend on the Hubbard U, and on the program: in our tests on three such layers, two programs' gaps differed by 0.03 to 0.5 eV.", "The layer's values leave out spin–orbit coupling.", "The free layer keeps the order of spins that it has within the crystal, and no other was tried.", "The shortest contact between the crystal's layers is Cl–Cl.", "The layer was relaxed with about 14 Å of vacuum between its images, keeping its symmetry, and wasn't tested for distortions or unstable vibrations. Its cell is converged to about 0.3% by its stress, with any steps made between relaxations in fixed cells.", "The space group and the ground state are the bulk crystal's, as are the sizes of the errors in the later notes, though their warnings about the method hold for the layer too.", "The remaining notes are on the crystal's structure and ground state.", "In our tests on five chlorides and bromides, the gap in r²SCAN with a U was up to 1.5 eV too narrow.", "r²SCAN+U+rVV10 can choose the wrong magnetic order, or give one to a crystal that really has none."], "caution": "Some of these results are doubtful; see the notes after them.", "structure": {"free_layer": {"layer_group_in_its_standard_setting": "p2/m11", "cell": {"a": 3.609, "b": 12.533, "gamma": 90.0}, "columns": ["element", "x", "y", "height_Å", "moment_within_its_sphere_μB"], "atoms": [["Zn", 0.0, 0.0, 0.0, 0.0], ["Zn", 0.0, 0.5, 0.0, 0.0], ["Mn", 0.5, 0.25, 0.0, -4.49], ["Mn", 0.5, 0.75, 0.0, 4.49], ["Cl", 0.0, 0.1622, -1.391, -0.05], ["Cl", 0.0, 0.6622, -1.391, 0.05], ["Cl", 0.5, 0.4205, -1.369, -0.02], ["Cl", 0.5, 0.9205, -1.369, 0.02], ["Cl", 0.5, 0.0795, 1.369, -0.02], ["Cl", 0.5, 0.5795, 1.369, 0.02], ["Cl", 0.0, 0.3378, 1.391, -0.05], ["Cl", 0.0, 0.8378, 1.391, 0.05]], "relaxed_in": "r²SCAN+U+rVV10 (U = 1.7 eV on Mn)"}, "bulk_crystal": {"cell": {"a": 6.266, "b": 3.609, "c": 6.173, "beta": 109.65}, "sites": [["Zn", "1a", 0, 0, 0], ["Mn", "1e", 0.5, 0.5, 0], ["Cl", "2m", 0.2454, 0, 0.7619], ["Cl", "2n", 0.2369, 0.5, 0.2355]], "relaxed_in": "r²SCAN+U+rVV10 (U = 1.7 eV on Mn)", "starting_structure": "a calculated one from the Open Quantum Materials Database"}}, "values": {"exfoliation_energy_meV_per_Å2": 12.7, "exfoliation_energy_meV_per_atom": 48, "layer_band_gap_eV": 4.07, "layer_gap_is_direct": null, "layer_least_direct_gap_eV": 4.08, "layer_least_direct_gap_at": "Γ", "layer_band_gap_hse06_eV": 4.89, "layer_ionisation_energy_eV": 7.35, "layer_electron_affinity_eV": 3.27, "layer_magnetic_order": "antiferromagnetic", "layer_thickness_between_outermost_nuclei_Å": 2.78, "layer_strain_when_freed_percent": 0.0, "layer_spacing_in_the_crystal_Å": 5.81, "shortest_contact_between_layers_Å": 3.64}, "ground_state": {"method": "r²SCAN+U+rVV10", "program": "dft", "energy_above_hull_meV_per_atom": 13, "magnetic_order": "antiferromagnetic"}, "notes_on_the_results": {"notes": ["The layer's gap comes out indirect, with its valence top at Y and its conduction bottom at X, but by under 0.1 eV, too little for the method to settle.", "In HSE06, by the DFT code, at the same positions and without spin–orbit coupling, the layer's gap is 4.89 eV. The crystal's gap in HSE06 is 4.70 eV.", "The cell given is the layer's magnetic one, with 2 times the area of its chemical cell."]}, "run_times": {"this_property": ["r²SCAN+U+rVV10 single point, 7 runs (12 atoms, 70 k-points, spin-polarised): 4 to 11 s each on 16 vCPUs, summing to 43 s.", "r²SCAN+U+rVV10 single point, 2 runs (12 atoms, 14 k-points, spin-polarised, cell with vacuum): 15 s each on 4 vCPUs (AMD EPYC).", "r²SCAN+U+rVV10 relaxation in a fixed cell, 3 runs (12 atoms, 14 k-points, spin-polarised, cell with vacuum): from 7 s (3 steps) to 15 s (4 steps) on 16 vCPUs, summing to 32 s.", "r²SCAN+U+rVV10 single point with band energies, 2 runs (12 atoms, 14 k-points, spin-polarised, cell with vacuum): 16 s (bands at 52 k-points) and 16 s (bands at 50 k-points) on 16 vCPUs (AMD EPYC).", "HSE06 single point with band energies (12 atoms, 10 k-points, bands at 6 k-points, spin-polarised, cell with vacuum): 31 s on 32 vCPUs (AMD EPYC).", "HSE06 single point with band energies (12 atoms, 30 k-points, bands at 4 k-points, spin-polarised): 33 s on 16 vCPUs (Intel Xeon).", "Together these used 56 vCPU-minutes."]}}